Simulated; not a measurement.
{"formula": "BaMg3TiN4", "space_group": "Cm", "property": "point defect", "of": {"defect": "O on N's site", "site": ["N", "2a", 0.2541, 0, 0.8546]}, "method": {"name": "r²SCAN supercell at one k-point, searched from several starting structures in PBEsol, relaxed in VASP, given its energies by single points in our DFT code, corrected for its size, and set against HSE06's band edges", "program": "VASP 6.6.1 for the supercells' structures, with our DFT code for their energies, our DFT code for the band edges and the permittivity, and pydefect 0.10.1 for the correction", "known_error": "Twenty donors' levels were 0.15 eV from measured ones on average, but the seven deeper than 0.1 eV were 0.4 off and the worst 1.4; formation energies were 0.5 eV off for Schottky and Frenkel pairs, nearly all in halides, and a like calculation of neutral oxygen vacancies was 0.8 eV off. All those tests but the oxygen vacancies' had VASP's energies for the supercells, and not our DFT code's. The cells weren't relaxed again in our DFT code, which would usually change the energies only slightly."}, "notes": ["The remaining notes are on the crystal's structure and ground state.", "The gap in r²SCAN is typically 20 to 30% too narrow, by our tests."], "caution": "Some of these results are doubtful; see the notes after them.", "values": {"host_band_gap_eV": 3.33, "stable_charges": [1, 0], "further_charges_may_be_stable": true, "transition_levels": [{"charges": "+1/0", "above_valence_band_eV": 3.29, "below_conduction_band_eV": 0.04, "kind": "shallow donor"}], "formation_energy_with_fermi_level_at_valence_band_top_eV": {"+1": -1.82, "0": 1.48}, "formation_energy_with_fermi_level_in_mid_gap_eV": -0.15, "growth_for_these_energies": {"favours_the_defect": "most", "chemical_potentials_from_elements_at_0_K_eV": {"O": -5.79, "N": -2.12}, "in_equilibrium_with": ["elemental Ba", "solid MgO from the Materials Project", "solid MgTiN₂ from the Materials Project"]}}, "structure": {"cell": {"a": 11.807, "b": 3.516, "c": 8.434, "beta": 134.28}, "sites": [["Ba", "2a", 0, 0, 0], ["Mg", "2a", 0.1848, 0, 0.5553], ["Mg", "2a", 0.3748, 0, 0.1948], ["Mg", "2a", 0.651, 0, 0.8303], ["Ti", "2a", 0.8204, 0, 0.4572], ["N", "2a", 0.2541, 0, 0.8546], ["N", "2a", 0.4044, 0, 0.6183], ["N", "2a", 0.62, 0, 0.3696], ["N", "2a", 0.7781, 0, 0.1967]], "relaxed_in": "r²SCAN", "starting_structure": "a calculated one, made by putting other elements into a structure from the Materials Project or the Crystallography Open Database and relaxing it with the learned potential PET-OMat"}, "ground_state": {"method": "r²SCAN", "program": "our DFT code", "energy_above_hull_meV_per_atom": 0, "magnetic_order": "none"}, "notes_on_the_results": {"notes": ["Charges from +1 to −1 were calculated, in a supercell of 72 atoms whose images lie 11.0 Å apart. There, at one mean-value k-point, away from Γ, VASP relaxed twelve defect structures with PBEsol, and then, with r²SCAN, the best at each charge that the defect held. A relaxation stops, often at its first step in the second functional, once it is predicted to gain under 4 meV more in the first or 8 meV in the second, and that gain is counted. One that runs out of steps may have up to 50 meV left. The size correction (after Kumagai and Oba) uses a static permittivity of 14.8 to 17.2 by axis. Of three sites it is on the one that is lowest at a charge of +1, by 0.51 and 0.74 eV in PBEsol. Its other charges were started only there, and on another site its levels may differ. Of the four sites that N has, only three were calculated.", "Aligned by the mean electrostatic potential, HSE06's valence-band top lies 0.51 eV below r²SCAN's, and its conduction-band bottom 0.21 eV above r²SCAN's, whose gap is 2.61 eV with the supercell's settings. Unless it is said below, a deep level stays put while those edges move, so its depth changes by that edge's shift.", "The formation energies and levels are from single points in our DFT code with r²SCAN, at the same k-point, on the structures that VASP relaxed: the perfect cell's and the defect's at a charge of +1. The elements' energies are our DFT code's too, as the chemical potentials are. The structures, the spins, the orbitals that decide which states count and the band masses are VASP's. So are r²SCAN's own gap and band edges above.", "The level (+1/0) is shallow: no deeper state of its electron was found by a search that began in PBEsol, and a hydrogen-like model with a calculated band mass of 0.72 free-electron masses binds it by roughly 0.038 eV.", "At a charge of +1, it has 4 Mg at 2.03 to 2.24 Å and 2 Ba at 2.98 Å, where N had 4 Mg at 2.04 to 2.13 Å and 2 Ba at 2.84 Å.", "At a charge of −1 the extra electrons spread widely from each of the search's usual starting structures that settled in PBEsol, whose conduction band lies too low. So four distorted starting structures were relaxed again at a k-point where that band lies 0.20 eV higher. None gave a settled structure with those electrons localised in the gap. A DX centre isn't ruled out.", "N₂ and O₂ are taken as no richer than at 1000 K and 1 bar, and all else is at 0 K. With the Fermi level less than 1.82 eV above the valence-band top its energy is below zero, so it would form until it had pushed the Fermi level back.", "Only the nearest neighbours are listed, so longer bonds may be left out. HSE06 often makes so wide a gap too narrow, by a few tenths of an eV or, in the widest, by over 2 eV, so levels may lie further from one edge or both than is given, and one just inside the true gap may be missed. The edges' error also passes into the formation energies of charged states, and of those with a shallow or localised carrier."]}, "run_times": {"this_property": ["Our DFT code, r²SCAN single point (9 atoms, 81 k-points): 16 s on 4 vCPUs (Intel Xeon).", "Our DFT code, HSE06 single point with band energies (9 atoms, 81 k-points, bands at 8 k-points): 83 s on 16 vCPUs (AMD EPYC).", "Our DFT code, r²SCAN single point with band energies (9 atoms, 192 k-points, bands at 4 k-points): 18 s on 4 vCPUs (Intel Xeon).", "Our DFT code, r²SCAN DFPT Γ-point phonons, permittivity and Born charges with their ground state (9 atoms, 144 k-points, further k-points of its own for the field's response): 22 s on 16 vCPUs (AMD EPYC).", "pydefect, finite-size charge corrections, 12 runs: 2 to 5 s each on 4 vCPUs (AMD EPYC), summing to 34 s.", "Our DFT code, r²SCAN single point, 2 runs (72 atoms, 1 k-point): 16 s (charged cell) and 71 s on 4 vCPUs (Intel Xeon).", "Its runs, timed or not, include those on the perfect crystal, and any on an element, but not those behind its hull of competing phases."]}}